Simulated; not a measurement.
{"property": "hyperfine couplings of a paramagnetic defect, as ESR and ENDOR would see them", "host": "crystalline InGaZnO₄, with Ga and Zn ordered in rows", "formula": "InGaZnO4", "defect": "Li on a site of Zn next to an interstitial F", "symbol": "Li_Zn–F_i", "charge": 1, "spin_S": "3/2", "method": "Every coupling is calculated by DFT, and not measured, in the plane-wave PAW program VASP 6.6.1 (a patched build), with the tensors as in Szász, Hornos, Marsman and Gali (Phys. Rev. B 88, 075202). Each is under its method's name: the screened hybrid HSE06; DD-PBE0, an unscreened hybrid with a share of 1/ε∞ = 0.247 of exact exchange (with ε∞ from r²SCAN in our DFT code); the meta-GGA r²SCAN; or the GGA PBEsol. With less exact exchange a trapped carrier tends to spread further. The cell has 168 sites, on r²SCAN's lattice from our DFT code, with the Γ point alone, a cutoff of 435 eV and the PAW files F, Ga_d_GW, In_d, Li_sv_GW, O and Zn_GW. The starting structure and the spin came from an earlier search over sites, shapes and spins, in r²SCAN and HSE06 in our DFT code. HSE06 relaxed it at that spin, aiming at forces under 0.05 eV/Å. Each method was then made self-consistent at that one structure and spin, from HSE06's orbitals. The contact term includes VASP's perturbative term for the core's polarisation at F and O, which VASP finds with a GGA's potential in every method. It leaves out the frozen core's polarisation at Ga, In and Zn. No zero-field splitting is given, since this method can't give one for spins on heavier atoms or on separate anions. The calculation is scalar-relativistic, with no spin–orbit coupling, and so has no g shift and no orbital term. It has no vibrations either. Nuclear spins, moments and abundances are from EasySpin's table, after Stone (IAEA INDC(NDS)-0658 and 0650). For Zn the quadrupole moment is from Stone's later table (INDC(NDS)-0833).", "lab_check": "For nuclei other than transition-metal guests' own, the method passed its check against 73 measured couplings of 45 centres: HSE06's median error in a coupling's size was 7%, with 65 within 30%. DD-PBE0's was 7%, r²SCAN's 10% and PBEsol's 19%. HSE06's median error in 16 measured quadrupole couplings' sizes was 8%, and 58 of 71 centres had the point group of their source's model. Signs weren't checked, and many of the measured values were read from abstracts or from others' tables. Another 8 measured centres have no finished calculation.", "known_error": "In tests in HSE06 on a few centres, the largest coupling of the atom with the most spin changed by up to 7% in a cell twice as large (5 centres, in SiC, AlN, Si₃N₄ and HfO₂), by up to 3% with a higher cutoff and finer grids (9 centres), and by under 1% when relaxed further (10). In the first two of those tests, weaker couplings changed by up to 11% and 6%. All of those were at the Γ point. For five more centres in smaller cells of InGaZnO₄, In₂O₃ and ZnO, three of them at a mean-value point, the higher cutoff and finer grids changed none by over 4%. In narrower gaps the spin reaches further, and the errors are larger: for Se⁺ in Si, in PBEsol, 512 sites on a mesh changed the nearest Si's coupling by about 20%, and a weaker one by over a factor of two. Each PAW file was tested on a few small radicals or free ions, against all-electron X2C in PySCF in the same functional, with the coupling's operator by our own code. Each isotope below has VASP's error in a for the worst test with s-like spin, and for the worst with pure p or d spin, whose a comes from polarisation alone, where there was such a test. Those errors are percentages of the all-electron HSE06 value, and a positive one lies on the side away from zero. With p or d spin, much of r²SCAN's and PBEsol's difference from HSE06 in a is this error in the core's treatment, so b and the atoms' spins compare the functionals more fairly. The field gradients weren't tested in that way. Quadrupole couplings of B, Zn, Ga, Ge and In may be somewhat off. Searching 61 defects again, with three times the random moves, found a lower state at 7 of their 183 stable charges (4%).", "definitions": "Couplings are for H = S·A·I, with the state's whole spin S, and include the sign of the isotope's magnetic moment. The isotropic part a is the contact term. The axial part b is half of the dipolar principal value of largest size, so an axial tensor has a + 2b along its axis and a − b across it. At g = 2, 28.0 MHz splits a line by 1 mT. Vzz is the electric field gradient's principal value of largest size, and η is |Vxx − Vyy|/|Vzz|. In the methods other than HSE06, b and Vzz are from the principal values whose axes lie nearest to HSE06's. An atom's spin is the net spin, in electrons, of all the space that is nearer to it than to any other atom, so a vacancy's is shared among its neighbours. The parts by angular momentum are those within its PAW sphere, which misses much of a diffuse orbital and can take in some of a neighbour's. Places are in Å from the defect's middle. They and the axes are in the Cartesian frame of the primitive cell below. A small v is a vacancy.", "notes": ["The quadrupole coupling of Li may be somewhat too large. "], "structure_in_HSE06": {"in_words": "One F lies between the sites, with 1 Li at 1.87 Å, 1 Ga at 1.92 Å, 1 Zn at 1.99 Å and 3 O at 2.32 to 2.41 Å. One Li lies on a 5-fold site of Zn, with 1 F at 1.87 Å and 5 O at 1.94 to 2.41 Å. Those two atoms are 1.87 Å apart.", "atoms_as_element_x_y_z_spin": ["F -0.05 -0.93 0.03 0.05", "Li 0.05 0.93 -0.03 0.00", "Ga -1.68 -1.95 0.08 -0.01", "O 0.06 2.84 0.34 0.00", "Zn 1.69 -1.89 0.01 0.01", "O -0.05 0.89 -2.03 0.01", "O 2.05 0.13 0.54 0.49", "O -2.13 0.02 0.41 0.65", "O 0.05 0.92 2.30 0.00", "O -0.10 -3.31 0.34 0.61", "O -1.68 -1.98 -1.86 0.02", "O 1.60 -1.98 -1.98 0.02", "O -1.69 -1.99 2.11 0.00", "O 1.69 -1.92 2.22 0.00", "O 3.25 0.86 2.32 0.48", "O -3.37 0.85 2.23 0.29", "O -0.08 -4.83 2.18 0.31"]}, "spin_on_all_atoms_by_element": {"HSE06": {"F": 0.05, "Ga": -0.05, "In": -0.01, "Li": 0.0, "O": 2.98, "Zn": 0.04}, "DD-PBE0": {"F": 0.05, "Ga": -0.05, "In": -0.01, "Li": 0.0, "O": 2.97, "Zn": 0.04}, "r²SCAN": {"F": 0.05, "Ga": -0.05, "In": -0.01, "Li": 0.0, "O": 2.89, "Zn": 0.11}, "PBEsol": {"F": 0.06, "Ga": -0.03, "In": 0.0, "Li": 0.0, "O": 2.79, "Zn": 0.17}}, "isotopes": {"¹⁹F": {"I": "1/2", "γ/2π_MHz/T": 40.078, "natural_abundance_percent": 100.0, "tests_on_radicals": {"with s-like spin": {"all_electron_a_in_HSE06_MHz": 999, "VASP's_error_percent": {"HSE06": -1, "r²SCAN": 7, "PBEsol": 0}}, "with pure p spin": {"all_electron_a_in_HSE06_MHz": 153, "VASP's_error_percent": {"HSE06": 32, "r²SCAN": 205, "PBEsol": 59}}, "VASP's_error_in_b_in_HSE06_percent": 1}}, "⁷Li": {"I": "3/2", "γ/2π_MHz/T": 16.548, "Q_barn": -0.04, "natural_abundance_percent": 92.41, "tests_on_radicals": {"with s-like spin": {"all_electron_a_in_HSE06_MHz": 385, "VASP's_error_percent": {"HSE06": -5, "r²SCAN": -7, "PBEsol": -4}}}}, "¹⁷O": {"I": "5/2", "γ/2π_MHz/T": -5.774, "Q_barn": -0.0256, "natural_abundance_percent": 0.038, "tests_on_radicals": {"with s-like spin": {"all_electron_a_in_HSE06_MHz": -275, "VASP's_error_percent": {"HSE06": 3, "r²SCAN": 15, "PBEsol": 6}}, "with pure p spin": {"all_electron_a_in_HSE06_MHz": -58.8, "VASP's_error_percent": {"HSE06": 5, "r²SCAN": 69, "PBEsol": 19}}, "VASP's_error_in_b_in_HSE06_percent": 2}}, "⁶⁹Ga": {"I": "3/2", "γ/2π_MHz/T": 10.248, "Q_barn": 0.171, "natural_abundance_percent": 60.108, "tests_on_radicals": {"with s-like spin": {"all_electron_a_in_HSE06_MHz": 1783, "VASP's_error_percent": {"HSE06": -1, "r²SCAN": -3, "PBEsol": 0}}, "with pure p spin": {"all_electron_a_in_HSE06_MHz": -310, "VASP's_error_percent": {"HSE06": 22, "r²SCAN": 31, "PBEsol": 5}}, "VASP's_error_in_b_in_HSE06_percent": -2}}, "⁶⁷Zn": {"I": "5/2", "γ/2π_MHz/T": 2.669, "Q_barn": 0.122, "natural_abundance_percent": 4.1, "tests_on_radicals": {"with s-like spin": {"all_electron_a_in_HSE06_MHz": 577, "VASP's_error_percent": {"HSE06": -2, "r²SCAN": -1, "PBEsol": 0}}, "VASP's_error_in_b_in_HSE06_percent": 3}}, "¹¹⁵In": {"I": "9/2", "γ/2π_MHz/T": 9.386, "Q_barn": 0.77, "natural_abundance_percent": 95.71, "tests_on_radicals": {"with s-like spin": {"all_electron_a_in_HSE06_MHz": 3007, "VASP's_error_percent": {"HSE06": -3, "r²SCAN": 0, "PBEsol": 1}}, "with pure p spin": {"all_electron_a_in_HSE06_MHz": -489, "VASP's_error_percent": {"HSE06": -3, "r²SCAN": 2, "PBEsol": -2}}, "VASP's_error_in_b_in_HSE06_percent": 0}}}, "about_the_shells": "No symmetry was imposed on the runs. The approximate point group has those of the crystal's operations that keep the nearby atoms within 0.07 Å (0.2 Å in a flexible network, if its bonds match), and the main spins and their couplings within 15%, in HSE06 or on a mesh if one was run. Spins and tensors are averaged over it, since the supercell and its k-point often have less symmetry than the defect. Where they split like nuclei by more than that, the group found is too low. A shell is the nuclei of one element that lie about as far from the defect's middle and whose principal values match within about 5% of the largest, by symmetry or by chance. Its values are their mean, and its place, neighbours and axis are those of one of them. Only the defect's own atoms, those with the most spin and the most strongly coupled are given, and none that lies nearly as close to the defect's image in the next cell. The values are for one frozen structure, whose spin can be gathered on fewer atoms than ESR finds. A real centre that hops or tunnels between like distortions shows their average, and one on another of the host's sites may differ.", "approximate_point_group": "C1", "shells": [{"nucleus": "¹⁹F", "count": 1, "role": "the defect's own", "place_Å": "-0.05 -0.93 0.03", "from_the_nearest_atom_with_the_most_spin_Å": 2.32, "neighbours": "1 Li at 1.87 Å, 1 Ga at 1.92 Å and 1 Zn at 1.99 Å", "spin_on_each_atom": {"HSE06": 0.046, "DD-PBE0": 0.046, "r²SCAN": 0.054, "PBEsol": 0.061}, "spin_in_its_sphere_in_HSE06": {"s": 0.001, "p": 0.045}, "isotropic_a_MHz": {"HSE06": 32.4, "DD-PBE0": 32.8, "r²SCAN": 26.8, "PBEsol": 7.98}, "core's_part_of_a_in_HSE06_MHz": -22.5, "axial_b_MHz": {"HSE06": -17.8, "DD-PBE0": -17.8, "r²SCAN": -20.1, "PBEsol": -21.0}, "principal_values_in_HSE06_MHz": [64.2, 36.3, -3.19], "axis_of_b_in_HSE06": "-0.06 -0.06 1.00"}, {"nucleus": "⁷Li", "count": 1, "role": "the defect's own", "place_Å": "0.05 0.93 -0.03", "from_the_nearest_atom_with_the_most_spin_Å": 2.41, "neighbours": "1 F at 1.87 Å and 3 O at 1.94 to 2.22 Å", "spin_on_each_atom": {"HSE06": 0.003, "DD-PBE0": 0.003, "r²SCAN": 0.002, "PBEsol": 0.003}, "isotropic_a_MHz": {"HSE06": -0.29, "DD-PBE0": -0.29, "PBEsol": -0.34}, "axial_b_MHz": {"HSE06": 0.68, "DD-PBE0": 0.68, "r²SCAN": 0.61, "PBEsol": 0.53}, "principal_values_in_HSE06_MHz": [-1.4, 1.07, -0.55], "axis_of_b_in_HSE06": "1.00 0.00 0.06", "quadrupole_coupling_eQVzz/h_MHz": {"HSE06": -0.25, "DD-PBE0": -0.25, "r²SCAN": -0.26, "PBEsol": -0.22}, "η_in_HSE06": 0.35}, {"nucleus": "¹⁷O", "count": 1, "role": "the one with the most spin in HSE06", "place_Å": "-2.13 0.02 0.41", "neighbours": "2 Ga at 1.83 to 2.05 Å and 1 Zn at 2.21 Å", "spin_on_each_atom": {"HSE06": 0.646, "DD-PBE0": 0.647, "r²SCAN": 0.565, "PBEsol": 0.479}, "spin_in_its_sphere_in_HSE06": {"s": 0.011, "p": 0.543}, "isotropic_a_MHz": {"HSE06": -16.2, "DD-PBE0": -15.8, "r²SCAN": -26.4, "PBEsol": -9.26}, "core's_part_of_a_in_HSE06_MHz": 29.4, "axial_b_MHz": {"HSE06": -34.1, "DD-PBE0": -34.2, "r²SCAN": -29.9, "PBEsol": -24.4}, "principal_values_in_HSE06_MHz": [-84.4, 18.0, 17.9], "axis_of_b_in_HSE06": "-0.54 0.07 0.84", "quadrupole_coupling_eQVzz/h_MHz": {"HSE06": -9.98, "DD-PBE0": -10.0, "r²SCAN": -8.07, "PBEsol": -5.99}, "η_in_HSE06": 0.44}, {"nucleus": "¹⁷O", "count": 1, "place_Å": "-0.10 -3.31 0.34", "from_the_nearest_atom_with_the_most_spin_Å": 3.9, "neighbours": "2 Ga at 1.85 to 2.10 Å", "spin_on_each_atom": {"HSE06": 0.614, "DD-PBE0": 0.615, "r²SCAN": 0.519, "PBEsol": 0.429}, "spin_in_its_sphere_in_HSE06": {"s": 0.011, "p": 0.519}, "isotropic_a_MHz": {"HSE06": -16.4, "DD-PBE0": -15.9, "r²SCAN": -24.5, "PBEsol": -8.49}, "core's_part_of_a_in_HSE06_MHz": 28.2, "axial_b_MHz": {"HSE06": -32.5, "DD-PBE0": -32.6, "r²SCAN": -27.4, "PBEsol": -21.6}, "principal_values_in_HSE06_MHz": [-81.3, 16.3, 15.9], "axis_of_b_in_HSE06": "-0.13 -0.45 0.88", "quadrupole_coupling_eQVzz/h_MHz": {"HSE06": -9.39, "DD-PBE0": -9.43, "r²SCAN": -7.01, "PBEsol": -4.72}, "η_in_HSE06": 0.29}, {"nucleus": "¹⁷O", "count": 1, "place_Å": "3.25 0.86 2.32", "from_the_nearest_atom_with_the_most_spin_Å": 5.77, "neighbours": "1 Ga at 1.89 Å and 2 Zn at 2.00 to 2.02 Å", "spin_on_each_atom": {"HSE06": 0.476, "DD-PBE0": 0.476, "r²SCAN": 0.448, "PBEsol": 0.41}, "spin_in_its_sphere_in_HSE06": {"s": 0.011, "p": 0.41}, "isotropic_a_MHz": {"HSE06": -20.0, "DD-PBE0": -19.7, "r²SCAN": -25.5, "PBEsol": -11.1}, "core's_part_of_a_in_HSE06_MHz": 22.6, "axial_b_MHz": {"HSE06": -26.2, "DD-PBE0": -26.2, "r²SCAN": -24.6, "PBEsol": -21.8}, "principal_values_in_HSE06_MHz": [-72.3, 6.21, 6.14], "axis_of_b_in_HSE06": "0.37 0.26 0.89", "quadrupole_coupling_eQVzz/h_MHz": {"HSE06": -6.72, "DD-PBE0": -6.73, "r²SCAN": -6.03, "PBEsol": -5.15}, "η_in_HSE06": 0.21}, {"nucleus": "⁶⁹Ga", "count": 1, "place_Å": "1.61 -0.06 2.56", "from_the_nearest_atom_with_the_most_spin_Å": 4.31, "neighbours": "5 O at 1.85 to 2.07 Å", "spin_on_each_atom": {"HSE06": -0.013, "DD-PBE0": -0.013, "r²SCAN": -0.011, "PBEsol": -0.007}, "spin_in_its_sphere_in_HSE06": {"s": -0.007, "p": -0.01, "d": 0.001}, "isotropic_a_MHz": {"HSE06": -38.5, "DD-PBE0": -38.4, "r²SCAN": -33.2, "PBEsol": -25.8}, "axial_b_MHz": {"HSE06": -1.03, "DD-PBE0": -1.03, "r²SCAN": -0.76, "PBEsol": -0.35}, "principal_values_in_HSE06_MHz": [-40.5, -38.1, -36.8], "axis_of_b_in_HSE06": "-0.67 -0.30 0.69", "quadrupole_coupling_eQVzz/h_MHz": {"HSE06": 10.8, "DD-PBE0": 10.8, "r²SCAN": 10.3, "PBEsol": 10.3}, "η_in_HSE06": 0.86}, {"nucleus": "⁶⁷Zn", "count": 1, "place_Å": "0.00 -2.90 2.59", "from_the_nearest_atom_with_the_most_spin_Å": 4.22, "neighbours": "4 O at 1.94 to 1.98 Å", "spin_on_each_atom": {"HSE06": 0.002, "DD-PBE0": 0.003, "r²SCAN": 0.018, "PBEsol": 0.026}, "spin_in_its_sphere_in_HSE06": {"s": -0.006, "p": -0.007, "d": 0.016}, "isotropic_a_MHz": {"HSE06": -8.35, "DD-PBE0": -8.31, "r²SCAN": -7.88, "PBEsol": -5.57}, "axial_b_MHz": {"HSE06": 0.55, "DD-PBE0": 0.55, "r²SCAN": 1.0, "PBEsol": 1.17}, "principal_values_in_HSE06_MHz": [-9.27, -8.54, -7.25], "axis_of_b_in_HSE06": "0.00 -0.33 0.95", "quadrupole_coupling_eQVzz/h_MHz": {"HSE06": -5.21, "DD-PBE0": -5.23, "r²SCAN": -4.65, "PBEsol": -4.47}, "η_in_HSE06": 0.55}, {"nucleus": "¹¹⁵In", "count": 1, "place_Å": "1.59 -0.05 -3.04", "from_the_nearest_atom_with_the_most_spin_Å": 5.08, "neighbours": "6 O at 2.15 to 2.25 Å", "spin_on_each_atom": {"HSE06": -0.001, "DD-PBE0": -0.001, "r²SCAN": -0.001, "PBEsol": 0.0}, "isotropic_a_MHz": {"HSE06": -4.25, "DD-PBE0": -4.09, "r²SCAN": -6.18, "PBEsol": -6.04}, "axial_b_MHz": {"HSE06": 0.09, "DD-PBE0": 0.09, "r²SCAN": 0.11, "PBEsol": 0.14}, "principal_values_in_HSE06_MHz": [-4.38, -4.29, -4.07], "axis_of_b_in_HSE06": "-0.60 -0.31 0.74", "quadrupole_coupling_eQVzz/h_MHz": {"HSE06": 198, "DD-PBE0": 198, "r²SCAN": 188, "PBEsol": 191}, "η_in_HSE06": 0.62}], "agreement_between_methods": {"about": "Each is against HSE06. The overlap is 1 − Σ|s − s′|/Σ(|s| + |s′|) over all atoms, and is 1 where their spins are the same. The counts and the mean are over the shells above that have a principal value of 5 MHz or more in HSE06, and the mean is of the changes' sizes, in the principal value whose axis lies nearest to that of HSE06's largest. DD-PBE0 has nearly HSE06's share of exact exchange in this host, so their agreement is little test.", "DD-PBE0": {"overlap_of_the_atoms'_spins": 1.0, "shells_with_the_same_sign_of_a": "6 of 6", "same_strongest_shell": true, "mean_change_in_the_largest_principal_value_percent": 0}, "r²SCAN": {"overlap_of_the_atoms'_spins": 0.92, "shells_with_the_same_sign_of_a": "6 of 6", "same_strongest_shell": true, "mean_change_in_the_largest_principal_value_percent": 5}, "PBEsol": {"overlap_of_the_atoms'_spins": 0.82, "shells_with_the_same_sign_of_a": "6 of 6", "same_strongest_shell": true, "mean_change_in_the_largest_principal_value_percent": 27}}, "host_crystal": {"space_group": "P2/m", "primitive_cell_Å": ["6.6346 0.0248 0.0275", "-1.6479 2.8543 0.0000", "1.6985 0.9806 8.6074"], "supercell_matrix": [[-2, -3, 1], [0, 3, -1], [-1, -3, -1]], "nearest_image_Å": 13.2}, "run_times": ["a rough start in PBEsol or PBEsol+U, an HSE06 relaxation, and the couplings in HSE06 and then in the three other methods, in VASP (169 atoms): 12,651 s on 32 vCPUs (AMD EPYC)."]}